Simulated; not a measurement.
{"formula": "LaNiIrGe2", "space_group": "P4/nmm", "property": "Mössbauer parameters", "of": {"nucleus": "193Ir"}, "method": {"name": "r²SCAN", "program": "dft", "known_error": "These runs use's own PAW data, which differ from the ground state's."}, "notes": ["Spin–orbit coupling is left out, which can move the gradients at and beside Ir. In our tests it moved some heavy elements' by next to nothing, and Bi's in Bi₂Se₃ by over half."], "structure": {"origin_choice": 2, "cell": {"a": 4.21, "c": 9.97}, "sites": [["La", "2c", 0.25, 0.25, 0.26], ["Ni", "2c", 0.25, 0.25, 0.6204], ["Ir", "2a", 0.75, 0.25, 0], ["Ge", "2b", 0.75, 0.25, 0.5], ["Ge", "2c", 0.25, 0.25, 0.8642]], "relaxed_in": "r²SCAN", "starting_structure": "a guess, made by putting other elements into another crystal's structure, and relaxing or resizing it with learned potentials"}, "values": {"sites": {"Ir": {"isomer_shift_mm_per_s": -0.47, "quadrupole_splitting_mm_per_s": 0.96, "Vzz_1e21_V_per_m2": 6.21, "asymmetry": 0, "Vzz_axis": "along c"}}}, "ground_state": {"method": "r²SCAN", "program": "dft", "energy_above_hull_meV_per_atom": 0, "magnetic_order": "none"}, "notes_on_the_results": {"notes": ["The parameters are for atoms at rest. Velocities are for the γ ray of 73 keV. The splitting has the sign of eQVzz, for the ground level's tabulated quadrupole moment Q of +751 mb (Stone, IAEA, INDC(NDS)-0833, 2021).", "By Löwdin's projections in the DFT code, Ir's d orbitals hold 8.06 electrons, and dxy + dx²−y² − (dxz + dyz)/2 − dz² is −0.16, with z along the axis of Vzz. These counts move charge from anions to cations, so they compare only between sites with like neighbours, and to about 0.03 electron. A positive imbalance makes Vzz more positive, but uneven p orbitals, which aren't counted, often outweigh it.", "The isomer shift is against Ir metal, from the density at the nucleus by a straight line that is fitted to the measured shifts of 7 sites. So few sites make the known error itself unsure, and five of them are complex ions, which we calculated in salts of our own choice."]}, "run_times": {"this_property": ["r²SCAN single point with electric field gradients (10 atoms, 2,250 k-points): 2.6 min on 4 vCPUs (Intel Xeon).", "r²SCAN single point with electric field gradients on a coarser k-mesh as a check (10 atoms, 1,024 k-points): 78 s on 4 vCPUs (Intel Xeon).", "r²SCAN single point (10 atoms, 486 k-points): 33 s on 4 vCPUs (AMD EPYC).", "Together these used 18 vCPU-minutes."]}}